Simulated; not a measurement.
{"formula": "Rb2HfI2Cl4", "space_group": "I4/mmm", "property": "refractive index and optical absorption", "method": {"name": "r²SCAN+rVV10 by independent particles, moved to HSE06's gap, without excitons, local fields, phonons or spin–orbit coupling", "program": "dft", "known_error": "In our tests on 54 crystals with direct gaps over 1.2 eV, it missed the refractive index measured below the gap by 3% on average, while Abbe numbers were about a quarter too high, and absorption near the edge was often only half the measured."}, "notes": ["If p, d or f levels of I form a band edge, spin–orbit coupling mixes them, which can brighten a weak or forbidden transition, though not one that parity forbids, and can shrink the spread between polarisations.", "The onsets rest on HSE06's gap, which is too narrow in such halides, and leave out excitons, which lower a real edge and so take back part of that error. In our tests on five, that gap lay from 1.5 eV under the measured edge of absorption to 0.3 above it.", "The remaining notes are on the crystal's structure and ground state.", "The gap of a halide in r²SCAN+rVV10 is typically 25 to 35% too narrow, by our tests.", "With spin–orbit coupling a gap in r²SCAN+rVV10 is usually too narrow, so it needn't be nearer the real one than the gap without."], "caution": "Some of these results are doubtful; see the notes after them.", "structure": {"cell": {"a": 7.471, "c": 10.726}, "sites": [["Rb", "4d", 0, 0.5, 0.25], ["Hf", "2a", 0, 0, 0], ["I", "4e", 0, 0, 0.2668], ["Cl", "8h", 0.2308, 0.2308, 0]], "relaxed_in": "r²SCAN+rVV10", "starting_structure": "a calculated one from the Alexandria database"}, "values": {"refractive_index_at_long_wavelengths": 1.86, "electronic_permittivity": 3.46, "refractive_index_at_589_nm": 1.92, "refractive_index_at_589_nm_by_polarisation": {"across c": 1.88, "along c": 1.98}, "birefringence_at_long_wavelengths": 0.085, "birefringence_at_589_nm": 0.106, "abbe_number": 21, "onset_of_direct_absorption_at_1_per_μm_eV": 4.18, "onset_above_band_gap_eV": 0.11, "onset_of_direct_absorption_at_10_per_μm_eV": 4.34, "direct_absorption_at_589_nm_per_μm": 0, "efficiency_of_an_ideal_solar_cell_0.5_μm_thick_by_direct_absorption_percent": 0.0}, "ground_state": {"method": "r²SCAN+rVV10", "program": "dft", "energy_above_hull_meV_per_atom": 20, "magnetic_order": "none"}, "notes_on_the_results": {"notes": ["Every transition is moved up by 0.74 eV, which makes the least direct gap 4.07 eV, as in HSE06. That is also its band gap.", "The transition across r²SCAN+rVV10's least direct gap, at Γ, is forbidden or nearly so: its Kane energy 2|p|²/m is under 0.01 eV. The first transition at that point whose mean Kane energy is 1 eV or more lies 0.11 eV higher.", "Some polarisation reaches 1 per μm at 4.17 eV, and at 4.27 eV all of them do, a spread of 0.10 eV. By axis, it is first reached at 4.17 eV across c and 4.27 eV along c.", "Up to 11 eV, the mean ε₂, smoothed by 0.1 eV, has peaks of 4.2 at 4.6 eV, 5.0 at 6.6 eV and 4.5 at 9.2 eV.", "Spin–orbit coupling, which is left out, narrows the least direct gap by 0.31 eV, and may move the onsets by as much."]}, "run_times": {"this_property": ["HSE06 single point with band energies (9 atoms, 16 k-points, bands at 2 k-points): 27 s on 16 vCPUs (Intel Xeon).", "r²SCAN+rVV10 single point with independent-particle optics (9 atoms, 75 k-points, 110 bands, k·p interpolation between the k-points): 56 s on 4 vCPUs (Intel Xeon).", "r²SCAN+rVV10 single point with independent-particle optics (9 atoms, 75 k-points, 1 k-point for the optics, 27 empty bands): 31 s on 4 vCPUs (Intel Xeon).", "Together these used 13 vCPU-minutes."]}}